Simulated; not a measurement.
{"formula": "Sr2GaSbS5", "space_group": "Cmc2_1", "property": "electric field gradients and quadrupole couplings", "method": {"name": "r²SCAN", "program": "dft", "known_error": "In our tests on 74 crystals, 83 quadrupole couplings of various elements lay typically 10% from the measured ones, and within 25% four times in five, though small ones can be far off."}, "notes": ["The gradients are for atoms at rest. Vzz is the tensor's principal value of largest size. A coupling is the size of eQVzz/h, for the isotope's tabulated quadrupole moment Q (Stone, IAEA, INDC(NDS)-0833, 2021). A site's number counts its element's sites in the structure's order.", "Spin–orbit coupling is left out, which can move the gradients at and beside Sb. In our tests it moved some heavy elements' by next to nothing, and Bi's in Bi₂Se₃ by over half.", "The remaining notes are on the crystal's structure and ground state.", "The gap in r²SCAN is typically 20 to 30% too narrow, by our tests."], "values": {"sites": {"Sr1": {"Vzz_1e21_V_per_m2": -4.28, "asymmetry": 0.05, "isotope": "87Sr", "quadrupole_coupling_size_MHz": 31.6, "highest_NQR_line_MHz": 5.26}, "Sr2": {"Vzz_1e21_V_per_m2": 2.39, "asymmetry": 0.74, "isotope": "87Sr", "quadrupole_coupling_size_MHz": 17.6, "highest_NQR_line_MHz": 2.8}, "Ga": {"Vzz_1e21_V_per_m2": -3.54, "asymmetry": 0.2, "isotope": "69Ga", "quadrupole_coupling_size_MHz": 14.6, "highest_NQR_line_MHz": 7.36}, "Sb": {"Vzz_1e21_V_per_m2": -17.4, "asymmetry": 0.06, "Vzz_axis": "along b (towards a neighbouring S)", "isotope": "121Sb", "quadrupole_coupling_size_MHz": 228, "highest_NQR_line_MHz": 68.4}, "S1": {"Vzz_1e21_V_per_m2": 11.4, "asymmetry": 0.67, "isotope": "33S", "quadrupole_coupling_size_MHz": 19.2, "highest_NQR_line_MHz": 10.3}, "S2": {"Vzz_1e21_V_per_m2": -9.28, "asymmetry": 0.3, "isotope": "33S", "quadrupole_coupling_size_MHz": 15.6, "highest_NQR_line_MHz": 7.9}, "S3": {"Vzz_1e21_V_per_m2": 4.16, "asymmetry": 0.69, "isotope": "33S", "quadrupole_coupling_size_MHz": 6.98, "highest_NQR_line_MHz": 3.76}, "S4": {"Vzz_1e21_V_per_m2": 12.2, "asymmetry": 0.25, "isotope": "33S", "quadrupole_coupling_size_MHz": 20.5, "highest_NQR_line_MHz": 10.4}, "S5": {"Vzz_1e21_V_per_m2": 8.47, "asymmetry": 0.31, "isotope": "33S", "quadrupole_coupling_size_MHz": 14.2, "highest_NQR_line_MHz": 7.22}}}, "structure": {"cell": {"a": 3.949, "b": 17.59, "c": 12.548}, "sites": [["Sr", "4a", 0, 0.1132, 0], ["Sr", "4a", 0, 0.1268, 0.3528], ["Ga", "4a", 0, 0.452, 0.2653], ["Sb", "4a", 0, 0.202, 0.6461], ["S", "4a", 0, 0.0153, 0.6749], ["S", "4a", 0, 0.2858, 0.0006], ["S", "4a", 0, 0.3249, 0.3078], ["S", "4a", 0, 0.3405, 0.6745], ["S", "4a", 0, 0.4917, 0.9253]], "relaxed_in": "r²SCAN", "starting_structure": "a calculated one from the Alexandria database"}, "ground_state": {"method": "r²SCAN", "program": "dft", "energy_above_hull_meV_per_atom": 31, "magnetic_order": "none"}, "notes_on_the_results": {"notes": ["Among the atoms of Sb, Vzz lies along 2 different directions.", "By Löwdin's projections, Sb's p orbital along the axis of Vzz holds 0.80 electrons, and the two across it 0.73 each on average. These counts move charge from anions to cations, so they compare only between sites with like neighbours, and to about 0.03 electron. In our tests an imbalance of under 0.2 electron followed the gradient poorly."]}, "run_times": {"this_property": ["r²SCAN single point with electric field gradients (18 atoms, 120 k-points): 35 s on 4 vCPUs (AMD EPYC).", "r²SCAN single point (18 atoms, 120 k-points): 60 s on 4 vCPUs (AMD EPYC).", "Together these used 6.3 vCPU-minutes."]}}